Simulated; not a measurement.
{"formula": "SnGeSe2", "space_group": "P2_1/m", "property": "spin–orbit splittings at the band edges", "method": {"name": "r²SCAN with spin–orbit coupling", "program": "dft", "known_error": "In our tests on 11 semiconductors with no atom heavier than tellurium, r²SCAN's split-off energies were typically 5% under the measured ones (in Carrier and Wei, arXiv:cond-mat/0403409), while its gaps are usually too narrow, and its spin splittings have had only one test against measurement (Sakano et al., arXiv:1205.3005)."}, "notes": ["The bands, and so the gap, were made self-consistent with spin–orbit coupling, with no atom moved.", "The crystal has an inversion, which with time reversal keeps every level twofold, so no band's spins are split.", "Coordinates of k are in the reciprocal axes of the conventional cell."], "caution": "The crystal's structure or ground state is in some doubt; see the notes after the results.", "structure": {"cell": {"a": 4.562, "b": 3.962, "c": 11.282, "beta": 90.44}, "sites": [["Sn", "2e", 0.1061, 0.25, 0.1223], ["Ge", "2e", 0.3724, 0.25, 0.6207], ["Se", "2e", -0.0072, 0.25, 0.3603], ["Se", "2e", 0.4847, 0.25, 0.8444]], "relaxed_in": "r²SCAN+rVV10", "starting_structure": "a calculated one from the Open Quantum Materials Database"}, "values": {"r²SCAN_gap_without_the_coupling_eV": 0.83, "r²SCAN_gap_with_the_coupling_eV": 0.81, "valence_top_at": "near k = (0.38, 0, −0.29)", "conduction_bottom_at": "near k = (0, 0.35, 0)", "valence_spin_splitting_meV": 0, "valence_spin_splitting_coefficient_α_eV_Å": 0, "conduction_spin_splitting_meV": 0, "conduction_spin_splitting_coefficient_α_eV_Å": 0}, "ground_state": {"method": "r²SCAN+rVV10", "program": "dft", "energy_above_hull_meV_per_atom": 29, "magnetic_order": "none"}, "notes_on_the_results": {"notes": ["Without the coupling, neither edge is a threefold level that lies clear of the other bands, so no split-off energy is given.", "The remaining notes are on the crystal's structure and ground state.", "Another structure of this formula, one from the Materials Project in space group Pmc2_1, lies 8 meV per atom below the crystal.", "At its size, the gap in r²SCAN+rVV10 is typically 20 to 40% too narrow, by our tests, and can be under half the real one."]}, "run_times": {"this_property": ["r²SCAN single point, 2 runs (8 atoms): 8 s (50 k-points) and 13 s (192 k-points) on 4 vCPUs (AMD EPYC).", "r²SCAN single point with band energies (8 atoms, 100 k-points, bands at 192 k-points): 9 s on 16 vCPUs (AMD EPYC).", "r²SCAN single point with band energies, 3 runs (8 atoms, 100 k-points): from 15 s (bands at 35 k-points) to 18 s (bands at 55 k-points) on 4 vCPUs (AMD EPYC), summing to 51 s.", "r²SCAN+SOC single point with band energies (8 atoms, 72 k-points, with a search for the band edges over many further k-points): 20 s on 16 vCPUs (AMD EPYC).", "Together these used 13 vCPU-minutes."]}}